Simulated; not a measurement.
{"series": "Exchange of Me in MCp2Me2 with H2O, in the gas", "what_changes": "the central atom, M", "about": "These values are gathered from the members' own records, and the series may have further members that aren't given here. A pair of members is compared in the methods that have both. The methods disagree on it if two put it in opposite orders, each by more than any stated margin, and it's otherwise too close to tell if one is within that margin. Signs are counted likewise. A percentage is null where the mean size is within the margin. Agreement between methods doesn't show that they're right.", "quantities": [{"quantity": "the reaction's enthalpy at 298 K, in kJ/mol", "methods_and_checks": ["Single points, in Gaussian bases, on PBE0-D3(BJ) structures, with shared vibrational and spin–orbit terms. CCSD(T) is in a triple-zeta basis, with MP2's correction to quadruple zeta. A member may never have been made. The check that follows covers only the members that are marked as within it. On 30 measured exchange enthalpies (nearly all the mean, per ligand, of replacing all of a centre's halides, methyls or hydrides with HF or water), ωB97M-V is off by a mean of 5 kJ/mol (11%), and passes the marks that were set beforehand."], "members": [{"member": "TiCp2Me2", "ωB97M-V": -134.0, "PBE0-D3(BJ)": -134.1, "r²SCAN-D4": -150.1, "ωB97M(2)": -141.1, "CCSD(T)": -137.3}, {"member": "ZrCp2Me2", "ωB97M-V": -155.3, "PBE0-D3(BJ)": -150.6, "r²SCAN-D4": -162.4, "ωB97M(2)": -157.9, "CCSD(T)": -153.8}, {"member": "HfCp2Me2", "ωB97M-V": -153.3, "PBE0-D3(BJ)": -149.5, "r²SCAN-D4": -162.0, "ωB97M(2)": -155.2, "CCSD(T)": -159.4}], "agreement": {"margin": 4.0, "all methods": {"on_each_member's_sign": {"agree": 3, "disagree": 0}, "on_each_pair's_order": {"agree": 2, "disagree": 0, "too_close_to_tell": 1}}, "PBE0-D3(BJ) against ωB97M-V": {"on_each_member's_sign": {"agree": 3, "disagree": 0}, "on_each_pair's_order": {"agree": 2, "disagree": 0, "too_close_to_tell": 1}, "mean_difference": 2.8, "mean_absolute_difference_as_percent_of_the_mean_size": 1.9, "mean_absolute_difference_in_changes_between_members_as_percent_of_their_mean_size": 22.5}, "r²SCAN-D4 against ωB97M-V": {"on_each_member's_sign": {"agree": 3, "disagree": 0}, "on_each_pair's_order": {"agree": 2, "disagree": 0, "too_close_to_tell": 1}, "mean_difference": -10.6, "mean_absolute_difference_as_percent_of_the_mean_size": 7.2, "mean_absolute_difference_in_changes_between_members_as_percent_of_their_mean_size": 42.3}, "ωB97M(2) against ωB97M-V": {"on_each_member's_sign": {"agree": 3, "disagree": 0}, "on_each_pair's_order": {"agree": 2, "disagree": 0, "too_close_to_tell": 1}, "mean_difference": -3.87, "mean_absolute_difference_as_percent_of_the_mean_size": 2.6, "mean_absolute_difference_in_changes_between_members_as_percent_of_their_mean_size": 24.4}, "CCSD(T) against ωB97M-V": {"on_each_member's_sign": {"agree": 3, "disagree": 0}, "on_each_pair's_order": {"agree": 2, "disagree": 0, "too_close_to_tell": 1}, "mean_difference": -2.63, "mean_absolute_difference_as_percent_of_the_mean_size": 2.5, "mean_absolute_difference_in_changes_between_members_as_percent_of_their_mean_size": 35.7}}}, {"quantity": "the saddle point's enthalpy over the separate reactants at 298 K, in kJ/mol", "methods_and_checks": ["Single points, in Gaussian bases, on PBE0-D3(BJ) structures, with shared vibrational and spin–orbit terms. CCSD(T) is in a triple-zeta basis, with MP2's correction to quadruple zeta. A member may never have been made. The check that follows covers only the members that are marked as within it. A check on 9 measured activation energies (of β-hydride elimination from alkyls of B, Al and Ga, and of the decay of SiH4, Si2H6 and GeH4) missed its marks, as only 5 gave a saddle in PBE0. With ωB97M-V added for such saddles, 9 of the same cases give one, and ωB97M-V is off by a mean of 10 kJ/mol (6.3%), and most on Si2H6, whose saddle lies under its products. Its changes between like molecules are 83% off, and too few are clear for a verdict. Any complex of the two reactants isn't calculated here. Where a Lewis acid meets a base such as NH3 or H2O, the barrier from their complex can be higher by 100 kJ/mol or more."], "members": [{"member": "TiCp2Me2", "ωB97M-V": 89.9, "PBE0-D3(BJ)": 78.7, "r²SCAN-D4": 63.5, "ωB97M(2)": 76.0, "CCSD(T)": 79.2}, {"member": "ZrCp2Me2", "ωB97M-V": 23.4, "PBE0-D3(BJ)": 17.8, "r²SCAN-D4": 8.4, "ωB97M(2)": 22.7, "CCSD(T)": 23.2}, {"member": "HfCp2Me2", "ωB97M-V": 38.5, "PBE0-D3(BJ)": 33.2, "r²SCAN-D4": 25.5, "ωB97M(2)": 37.1, "CCSD(T)": 35.5}], "agreement": {"margin": 4.0, "all methods": {"on_each_member's_sign": {"agree": 3, "disagree": 0}, "on_each_pair's_order": {"agree": 3, "disagree": 0}}, "PBE0-D3(BJ) against ωB97M-V": {"on_each_member's_sign": {"agree": 3, "disagree": 0}, "on_each_pair's_order": {"agree": 3, "disagree": 0}, "mean_difference": -7.37, "mean_absolute_difference_as_percent_of_the_mean_size": 14.6, "mean_absolute_difference_in_changes_between_members_as_percent_of_their_mean_size": 8.9}, "r²SCAN-D4 against ωB97M-V": {"on_each_member's_sign": {"agree": 3, "disagree": 0}, "on_each_pair's_order": {"agree": 3, "disagree": 0}, "mean_difference": -18.1, "mean_absolute_difference_as_percent_of_the_mean_size": 35.8, "mean_absolute_difference_in_changes_between_members_as_percent_of_their_mean_size": 20.2}, "ωB97M(2) against ωB97M-V": {"on_each_member's_sign": {"agree": 3, "disagree": 0}, "on_each_pair's_order": {"agree": 3, "disagree": 0}, "mean_difference": -5.33, "mean_absolute_difference_as_percent_of_the_mean_size": 10.5, "mean_absolute_difference_in_changes_between_members_as_percent_of_their_mean_size": 19.8}, "CCSD(T) against ωB97M-V": {"on_each_member's_sign": {"agree": 3, "disagree": 0}, "on_each_pair's_order": {"agree": 3, "disagree": 0}, "mean_difference": -4.63, "mean_absolute_difference_as_percent_of_the_mean_size": 9.2, "mean_absolute_difference_in_changes_between_members_as_percent_of_their_mean_size": 15.8}}}]}